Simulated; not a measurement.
{"formula": "LaCo2Zn", "space_group": "Pmma", "property": "magnetocrystalline anisotropy and orbital moments", "method": {"name": "r²SCAN with spin–orbit coupling, in the projected form, by second variation, summed by tetrahedra, without the spins' canting", "program": "dft", "known_error": "On 20 ferromagnetic metals in our tests, given their measured structures and orders, it had the measured easy direction for 16 and the anisotropy constant within a factor of two for 10, but another order can reverse its sign. r²SCAN has no unique form for spins that can tilt. On 60 random magnets with small cells, in the DFT code but with smearing, older PAW data and coarser k-meshes, the spin–orbit part in its multicollinear form, which we trust less, differed from the projected form's by a median of 21%, and had the other sign for 6."}, "notes": ["These values belong to the calculated collinear order, which may well not be the real one, and another order would have others.", "The anisotropy field is 2K/M, the magnetic hardness is √(K/μ₀M²), and the bound on the energy product is for a coercivity as large as that field.", "The anisotropy is for 0 K, and includes the dipolar energy. We haven't tested the orbital moments against measurements.", "An element's sites are numbered as they come in the structure.", "The remaining notes are on the crystal's structure and ground state.", "r²SCAN can give a metal moments that are too large, or that the real one lacks, and can choose the wrong order."], "caution": "The crystal's structure or ground state is in some doubt; see the notes after the results.", "values": {"anisotropy_constant_MJ_per_m3": 0.51, "anisotropy_energy_meV_per_magnetic_atom": 0.11, "easy_axis": "a", "hard_axis": "c", "direction_is_clear_of_the_k_point_error": true, "anisotropy_field_T": 2.6, "magnetic_hardness_parameter": 1.63, "bound_on_the_energy_product_kJ_per_m3": 48, "spin_magnetisation_T": 0.49, "orbital_moments_μB": {"spins along a": {"La": -0.008, "Co1": 0.083, "Co2": 0.078, "Zn": -0.003}, "spins along b": {"La": -0.013, "Co1": 0.075, "Co2": 0.084, "Zn": -0.002}}}, "structure": {"cell": {"a": 5.017, "b": 3.978, "c": 7.219}, "sites": [["La", "2e", 0.25, 0, 0.3231], ["Co", "2b", 0, 0.5, 0], ["Co", "2e", 0.25, 0, 0.9276], ["Zn", "2f", 0.25, 0.5, 0.6911]], "relaxed_in": "r²SCAN", "starting_structure": "a calculated one from the Alexandria database"}, "ground_state": {"method": "r²SCAN", "program": "dft", "energy_above_hull_meV_per_atom": 0, "magnetic_order": "ferromagnetic", "kind_of_order_is_decided_in_this_method": false}, "notes_on_the_results": {"notes": ["Spin–orbit coupling is added to the collinear state by second variation. In r²SCAN the spin moments within atomic spheres are La −0.10, Co1 1.89, Co2 1.74 μB.", "The easiest direction is a. Spins along b cost 0.115 meV per magnetic atom more, and along c, the hardest, 0.178. The barrier between the first two is K = 0.51 MJ/m³, to within about 0.03 from the k-points and how they are summed.", "In meV per magnetic atom, the energy along b less that along a is made of +0.125 from spin–orbit coupling in second variation with smearing, −0.005 from removing the smearing and −0.005 from the dipolar fields between the atoms (without a sample's shape). Half the change in each element's spin–orbit energy is La −0.053, Co +0.176, Zn +0.005. That splits what two elements cause together equally between them, and would add up to the first part if second order were exact.", "Orbital moments are means over a site's atoms, projected on orthogonalised (Löwdin) atomic orbitals, in second variation, and positive where parallel to the atom's spin.", "The dipolar part is summed over the spin density of the run without spin–orbit coupling. It leaves out each atom's field on itself, taking an atom to be all the points that lie nearest to it. With touching spheres as the atoms, it would be −0.006 meV per magnetic atom, in place of −0.005.", "In its projected form, r²SCAN sees the spin density only along the direction that is being tested, so a tilt of the spins away from that direction has no exchange field. Symmetry lets the spins cant when they lie along some of these directions. The projected form leaves out the energy of that canting, which can exceed the whole anisotropy, and reverse its sign.", "The finest k-mesh has 2,560 points. The directions' energies are summed on it by tetrahedra, which have no smearing but converge more slowly with the k-mesh. The density, the spin and orbital moments and the elements' shares have a Gaussian smearing of 0.1 eV. The PAW data and the cutoff, of 561 eV, are the defaults of the DFT code.", "The remaining notes are on the crystal's structure and ground state.", "The magnetic order is undecided, since the lowest states are too close to rank with confidence."]}, "run_times": {"this_property": ["r²SCAN single point (8 atoms, 320 k-points, spin-polarised): 44 s on 4 vCPUs (Intel Xeon).", "NumPy and SciPy, dipolar sum over the spin density: 6 s on 4 vCPUs (Intel Xeon).", "r²SCAN single point with force-theorem magnetic anisotropy, continued from the converged state (8 atoms, 320 k-points, 2,560-point k-mesh for the non-self-consistent bands, spin-polarised): 7.4 min on 4 vCPUs (Intel Xeon).", "Together these used 33 vCPU-minutes."]}}